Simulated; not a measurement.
{"formula": "Li4CoTiO6", "space_group": "C2", "property": "band gap", "method": {"name": "HSE06, without phonons or spin–orbit coupling", "program": "dft", "known_error": "In our tests on 44 magnetic insulators of 3d metals, HSE06 missed the measured gap, mostly an edge of absorption, by 0.7 eV on average, and was usually too wide."}, "notes": ["Whether the gap is direct is judged in the zone of the magnetic cell, which is twice as large as the crystal's primitive cell and folds its bands.", "Excitations within a partly filled d shell can absorb light far below this gap.", "The remaining notes are on the crystal's structure and ground state.", "r²SCAN+U can choose the wrong magnetic order, or give one to a crystal that really has none."], "structure": {"cell": {"a": 4.95, "b": 8.605, "c": 5.028, "beta": 109.2}, "sites": [["Li", "2a", 0, 0, 0], ["Li", "2a", 0, 0.3226, 0], ["Li", "2a", 0, 0.6828, 0], ["Li", "2b", 0, 0.1649, 0.5], ["Co", "2b", 0, 0.8324, 0.5], ["Ti", "2b", 0, 0.5001, 0.5], ["O", "4c", 0.2184, 0.6697, 0.7309], ["O", "4c", 0.2392, 0.8412, 0.276], ["O", "4c", 0.2544, 0.4836, 0.2744]], "relaxed_in": "r²SCAN+U (U = 2.3 eV on Co and 1.4 eV on Ti)", "starting_structure": "a calculated one from the Open Quantum Materials Database"}, "values": {"band_gap_eV": 2.96, "gap_type": "indirect", "least_direct_gap_eV": 3.03, "sizes_of_the_largest_moments_within_atomic_spheres_μB": {"Co": 1.03}}, "ground_state": {"method": "r²SCAN+U", "program": "dft", "energy_above_hull_meV_per_atom": 17, "band_gap_eV": 1.81, "magnetic_order": "antiferromagnetic"}, "run_times": {"this_property": ["HSE06 single point with band energies (24 atoms, 40 k-points, bands at 6 k-points, spin-polarised): 2.0 min on 16 vCPUs (Intel Xeon)."]}}